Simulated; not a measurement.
{"formula": "Li2PdPtH6", "space_group": "R-3", "property": "plasma frequency and Fermi velocity", "method": {"name": "r²SCAN", "program": "The DFT code and BoltzTraP2 26.3.1", "known_error": "In our tests on 28 metals, its plasma frequencies missed the measured ones by 13% in the median and were mostly too high, most of all in the magnets Fe and FeSn, at 1.7 and 2.6 times the measured."}, "notes": ["BoltzTraP2 interpolated the bands from 1150 irreducible k-points. The sums over the Fermi surface are at 300 K, without spin–orbit coupling. The plasma frequency is Drude's, unscreened. All electrons are taken to have one mean free path λ, which isn't calculated. Correlations that make electrons heavier are left out."], "structure": {"cell": {"a": 4.949, "c": 12.13}, "sites": [["Li", "6c", 0, 0, 0.25], ["Pd", "3a", 0, 0, 0], ["Pt", "3b", 0, 0, 0.5], ["H", "18f", 0.0089, 0.4829, 0.2479]], "relaxed_in": "r²SCAN", "starting_structure": "a calculated one from the Open Quantum Materials Database"}, "values": {"plasma_frequency_eV": 5.3, "rms_fermi_velocity_1e5_m_per_s": 9.34, "resistivity_times_mean_free_path_1e-16_ohm_m2": 16.4, "lowest_plasma_frequency_eV": 5.29, "highest_plasma_frequency_eV": 5.31, "resistivity_times_mean_free_path_along_best_axis_1e-16_ohm_m2": 16.4, "resistivity_times_mean_free_path_along_worst_axis_1e-16_ohm_m2": 16.5}, "ground_state": {"method": "r²SCAN", "program": "dft", "energy_above_hull_meV_per_atom": 25, "magnetic_order": "none"}, "notes_on_the_results": {"notes": ["The plasma frequency is 5.29 eV in the ab plane and 5.31 along c, with a root mean square of 5.30. On their own k-mesh, these sums have 0.11 states per eV and atom at the Fermi level.", "The resistivity times λ is 16.5 × 10⁻¹⁶ Ω m² in the ab plane and 16.4 along c, with a harmonic mean of 16.4.", "The remaining notes are on the crystal's structure and ground state.", "The crystal's relaxation began in space group R3 with 10 atoms in the primitive cell, and ended within 0.03 Å of the higher symmetry of space group R-3."]}, "run_times": {"this_property": ["r²SCAN single point with band energies, 5 runs (10 atoms, 8×8×8 k-mesh): from 6 s (bands at 172 k-points) to 12 s (bands at 1,150 k-points) on 16 vCPUs (Intel Xeon), summing to 39 s.", "BoltzTraP2, band interpolation and Boltzmann transport, 3 runs (10 atoms, 3 bands): from 8 s (172 irreducible k-points) to 10 s (1,150 irreducible k-points) on 4 vCPUs (Intel Xeon), summing to 26 s.", "Together these used 12 vCPU-minutes."]}}